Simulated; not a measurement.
{"material": "amorphous Hf₉₀Al₅Si₅ oxynitride with 50% N", "nominal_atomic_percent": {"Al": 1.94, "Hf": 34.88, "N": 30.62, "O": 30.62, "Si": 1.94}, "how_its_cells_were_made": "The learned potential PET-MAD-S 1.6 cooled 6 melts of about 98 atoms (starting temperature 4400 to 4500 K) at 97 to 300 K/ps, with its pressure corrected to DFT's, to 45% of their starting temperature, and then to 300 K in a few ps. VASP, in r²SCAN+rVV10 without spin, then relaxed each glass's atoms and volume at 0 K. Springs kept the hot anions from pairing. So fast a quench leaves more disorder than a real glass has, and the composition may really crystallise or unmix.", "cells": 6, "density": {"method": "The volume that VASP's r²SCAN+rVV10 gave after the learned potential's quench.", "known_error": "It was 4% from the measured density (root mean square) in 45 oxide glasses and dense films.", "g_per_cm3": 9.59}, "thermal_conductivity": {"method": "Calculated by the harmonic theory of Allen and Feldman, in r²SCAN+rVV10 without spin, by our plane-wave PAW DFT code. That relaxed each cell's atoms again at its volume, to 0.003 eV/Å, and found its force constants by perturbation theory, at 500 eV and Γ. They were interpolated to 4×4×4 wavevectors, with the long-ranged forces of the Born charges. A mode's diffusivity sums its couplings to the others by the heat flux, and we gave that sum's delta function a Gaussian's standard deviation of 1.2 meV, which is four spacings of the lower half of the modes. The modes have Bose–Einstein statistics, and the structure is frozen at every temperature. Anharmonicity, the long free paths of sound waves, any electrons' heat and a film's interfaces are left out.", "known_error": "It usually reads low, and it failed its check on films. For about 55 bulk oxide glasses at room temperature, it gave a median 0.8 of the measured value, and 0.65 to 1.1 for eight in ten. About a quarter of those were measured as diffusivities, which we multiplied by our own heat capacities. For 19 oxide and nitride films the median was 0.8 too, but that range was 0.5 to 1.6, and it predicted the changes between one laboratory's films no better than assuming none. In–Zn and In–Ga–Zn oxides read 0.45 to 0.75, and no oxide of Hf or Zr could be checked. Other temperatures are nearly unchecked, and the cold values can be much lower still, as Si₃N₄'s was at 100 K.", "numerical_tests": "In tests on three to fourteen oxide cells each, other k-points, a higher cutoff or HSE06 moved the value at 300 K by under 2%. Twice the atoms moved Al₂O₃'s by 2%, and SiO₂'s by −1 ± 8%. VASP's force constants, with our own sum, agreed within 3% in two cells.", "at_300_k_w_per_m_k": 0.79, "its_standard_error_over_the_cells": 0.01, "by_cell_at_300_k_w_per_m_k": {"1": 0.772, "2": 0.785, "3": 0.756, "4": 0.819, "5": 0.779, "6": 0.829}, "thermal_diffusivity_at_300_k_mm2_per_s": 0.323, "by_temperature_w_per_m_k": {"100 K": 0.393, "150 K": 0.532, "200 K": 0.643, "250 K": 0.728, "300 K": 0.79, "400 K": 0.87, "500 K": 0.916, "600 K": 0.943}}, "minimum_thermal_conductivity": {"method": "Cahill and Pohl's formula, for comparison, with the speeds of sound from Voigt's averages of VASP's r²SCAN+rVV10 elastic constants. For those a learned potential proposed how the ions follow a strain.", "known_error": "For about 75 oxides and nitrides, the value at 300 K was a median 1.0 times the measured one, and 0.7 to 1.6 for eight in ten. Such cells' Young's moduli average about a fifth under the measured ones, so the speeds are probably a tenth low.", "longitudinal_and_transverse_speeds_km_per_s": [4.96, 2.56], "at_300_k_w_per_m_k": 0.93, "at_high_temperature_w_per_m_k": 1.0}, "thermodynamics": {"method": "Our harmonic sums over the same r²SCAN+rVV10 modes of our DFT code, at constant volume.", "known_error": "They weren't checked against measurements. They leave out anharmonicity, expansion, the glass transition and the configurational entropy.", "heat_capacity_j_per_g_k": {"100 K": 0.11, "150 K": 0.159, "200 K": 0.2, "250 K": 0.231, "300 K": 0.255, "400 K": 0.286, "500 K": 0.304, "600 K": 0.315}, "vibrational_entropy_at_300_k_j_per_k_and_mole_of_atoms": 20.0, "zero_point_energy_mev_per_atom": 70.6}, "vibrations": {"method": "Our sums over the same harmonic r²SCAN+rVV10 modes and Allen–Feldman diffusivities of our DFT code, with the cells pooled. A participation ratio is 1 where all atoms share a mode's energy equally.", "known_error": "They weren't checked against measurements. In four cells of various glasses, VASP's wavenumbers agreed within about 5 cm⁻¹ (root mean square). So small a cell describes the lowest band poorly, and overstates a localised mode's participation ratio.", "columns": ["per cent of the modes", "their mean diffusivity in mm²/s", "per cent of the conductivity at 300 K", "their mean participation ratio at Γ", "per cent of the infrared intensity at Γ, by the Born charges of every cell"], "by_wavenumber_per_cm": {"0 to 100": [10.4, 0.519, 22.4, 0.23, 0.9], "100 to 200": [20.3, 0.345, 28.1, 0.26, 3.6], "200 to 300": [12.4, 0.209, 9.6, 0.28, 14.2], "300 to 400": [11.6, 0.285, 10.9, 0.29, 24.2], "400 to 500": [13.1, 0.315, 11.9, 0.3, 21.5], "500 to 600": [12.3, 0.291, 8.7, 0.29, 17.7], "600 to 700": [8.6, 0.302, 5.1, 0.26, 9.0], "700 to 800": [7.1, 0.251, 2.8, 0.2, 4.7], "800 to 900": [3.3, 0.107, 0.4, 0.08, 2.6], "900 to 1000": [0.7, 0.035, 0.0, 0.03, 1.2], "1000 to 1100": [0.2, 0.026, 0.0, 0.02, 0.5]}}, "dielectric_response": {"method": "Perturbation theory in r²SCAN+rVV10 by our DFT code, on a shifted 2×2×2 mesh, with the ions' part from the harmonic modes at Γ. One soft mode can dominate that part in a cell, so these are medians over every cell.", "known_error": "These weren't themselves checked against measurements. In 356 oxide cells both constants were a median 2% above those of a method in VASP, whose static constant erred by about 25% against measured oxides. That one was 1.6 to 1.8 times too high for five of nine films with much La or Zr, and only 0.4 to 0.6 of the four highest measured constants, those of Nb₂O₅, SrTa₂O₆, LaLuO₃ and a bismuth borate.", "electronic_dielectric_constant": 5.8, "static_dielectric_constant": 23.9, "mean_born_charges_e": {"Al": 3.01, "Hf": 4.84, "N": -3.27, "O": -2.68, "Si": 3.41}}, "notes_on_the_results": {"remarks": ["1 of the 6 melts showed Bragg peaks at first, and ended amorphous only when cooled again, faster."]}, "run_times": ["r²SCAN+rVV10 relaxation, perturbation theory with a field and Allen–Feldman sums in our DFT code, 6 runs (98 to 101 atoms): 745 to 911 s each on 16 vCPUs (AMD EPYC)."]}